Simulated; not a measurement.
{"step": "HCHO* → HCO* + H*", "face": "Rh(211)", "about": "Part of a network of reactions for the thermal atomic layer deposition of Rh on itself. The slab was cut from the crystal at rev-vdW-DF2's lattice (a = 3.811 Å), and is 8.4 Å thick, with its lowest 50% of atoms held. It has (111) terraces three atoms wide, between (100) steps. In rev-vdW-DF2's tests of this slab with Cl, CO and an adatom, a finer k-mesh than the energies' moved an energy of adsorption by up to 0.02 eV (1.3%), a wider cell (where the site was the same) by 0.006 eV (0.4%), and more held layers by 0.03 eV (1.7%), where the percentages are of those energies' mean size. The clean slab has no moment in rev-vdW-DF2, but r²SCAN+rVV10 has a magnetic state that is 2 meV an atom lower, which isn't used.", "method": "Plane-wave PAW DFT in our DFT code. rev-vdW-DF2 made the structures and vibrations, from starts that learned potentials proposed, and r²SCAN+rVV10, optB88-vdW and RPBE are single points on those structures. optB88-vdW is close kin to rev-vdW-DF2, so their agreement shows little, and RPBE has no dispersion, so it binds large fragments too weakly. A star marks what is adsorbed. Each fragment is alone in its cell on a clean face, where a film that grows is crowded and rough. Energies are electronic, with no zero-point energy unless they say so. The slab is Rh72, with its lowest 36 atoms held, in a cell of 1.07 nm² by 25 Å, with a dipole correction. Its k-mesh is 2×2 shifted for structures and 3×3 for energies, which are extrapolated from a Gaussian smearing of 0.2 eV. Each energy had a search for lower electronic states. rev-vdW-DF2's also tested for a magnet, and the other methods have spin only where it found one. Wavenumbers are with the slab held still, so by the reduced mass the stretch of a bond to one of its atoms is too low, by up to about half where that atom is much the lighter. Reactants and products are each at their lowest found, and apart, from runs that aren't among those timed here. Free molecules and solids were relaxed in rev-vdW-DF2 too, in cells and meshes of their own, and each method has one cutoff for them and the slab. Atoms count as bonded within 1.22 times the sum of their covalent radii plus 0.1 Å, and hollows of different stacking aren't told apart.", "search": "The learned potential PET-MAD began 18 scans and 40 guesses with the bonds half made, and refined the lowest, which it also tried at 24 other places. Another learned potential climbed from 32 copies of the lowest tops. DFT tried 3 of the lowest paths, and a lower one may exist. Moves between sites and conformers are taken to be faster than the step. One calculator jumped between all these structures, which is the likely cause of any warning on its trajectory's energy.", "known_errors": ["Against 15 barriers of small molecules on Ru, Rh, Ir and NiAl, derived from measurements (three are those of functionals that match molecular beams, one of them RPBE), the mean absolute error was 0.41 eV (46% of the mean size) in rev-vdW-DF2, 0.50 (55%) in r²SCAN+rVV10, 0.35 (39%) in optB88-vdW and 0.16 (18%) in RPBE. On average rev-vdW-DF2 put the 7 from the gas 0.56 eV (77%) too low, the 5 splittings on the surface 0.29 eV (31%) too low and the 3 recombinations 0.28 eV (22%) too high. In rev-vdW-DF2, 29 differences between them of over 0.2 eV (0.87 on average) were 58% off, and 86% had the right sign. So rev-vdW-DF2 missed our pass mark (0.2 eV and 25%, with differences under 50% off and 85% right in sign). RPBE met it. Trends between faces are barely tested. No measured case had a halogen, a precursor or a large ligand, or was on Mo or a silicide.", "A random 162 steps were searched again on PET-MAD alone, about three times as hard and from another seed. In rev-vdW-DF2 its top was over 0.1 eV lower (about 14% of a typical barrier) in 24, and that much higher in 11. Only 10 of the lower ones were converged saddles that lead to the products, and those were at most 0.5 eV lower.", "As a test of the program alone, VASP made r²SCAN+rVV10 single points on the same structures for 1099 steps of smaller fragments without spin. Its barriers differed from our DFT code's by a mean 0.004 eV (0.6% of their mean size), and by at most 0.03."], "outcome": "The top is a saddle that was converged on DFT's forces, with a negative curvature along its mode. DFT relaxations from its two sides gave the structures before and after it. Those could stop at 0.05 eV/Å, so either may be a shelf and no true minimum.", "top_above_the_reactants_eV": {"rev-vdW-DF2": 0.19, "r²SCAN+rVV10": 0.15, "optB88-vdW": 0.24, "RPBE": 0.23, "range": "0.09 eV, 44% of their mean size (0.09 eV without RPBE)"}, "top_above_the_free_molecule_eV": {"rev-vdW-DF2": -1.25, "r²SCAN+rVV10": -1.51, "optB88-vdW": -1.18, "RPBE": -0.6, "range": "0.91 eV, 80% of their mean size (0.33 eV without RPBE)", "signs": "agree"}, "reaction_energy_eV": {"rev-vdW-DF2": -0.45, "r²SCAN+rVV10": -0.66, "optB88-vdW": -0.31, "RPBE": -0.07, "range": "0.59 eV, 158% of their mean size (0.35 eV without RPBE)", "signs": "agree"}, "rates": {"about": "By transition-state theory, at kT/h over the highest in free energy of the top and the two sides, with no tunnelling, diffusion or count of equivalent paths. Where two fragments meet, a constant is per site, and is to be multiplied by both coverages. The adsorbate's atoms vibrate harmonically on a rigid slab, with imaginary modes and those under 50 cm⁻¹ raised to that, which understates the entropy of what is loosely bound.", "°C": [200, 300, 400], "forward": {"rev-vdW-DF2_zero_point_change_to_the_top_eV": -0.11, "rev-vdW-DF2_prefactor_over_the_top_at_300_°C_per_s": "6.7e+12", "log10_rate_constant_per_s": {"rev-vdW-DF2": [11.9, 12.1, 12.3], "r²SCAN+rVV10": [12.4, 12.5, 12.6], "optB88-vdW": [11.4, 11.7, 11.9], "RPBE": [11.5, 11.8, 12.0], "range": [1.0, 0.8, 0.7], "range_without_RPBE": [1.0, 0.8, 0.7]}}, "backward": {"rev-vdW-DF2_zero_point_change_to_the_top_eV": 0.04, "rev-vdW-DF2_prefactor_over_the_top_at_300_°C_per_s": "2.7e+13", "log10_rate_constant_per_s": {"rev-vdW-DF2": [6.2, 7.5, 8.4], "r²SCAN+rVV10": [4.3, 5.9, 7.1], "optB88-vdW": [7.1, 8.2, 9.1], "RPBE": [9.8, 10.5, 11.0], "range": [5.5, 4.6, 3.9], "range_without_RPBE": [2.8, 2.3, 2.0]}}, "from_the_gas": {"about": "Of an ideal gas that is trapped at every collision, and then either leaves or takes this step, on 15 sites a nm².", "collisions_per_site_and_s_at_10_Pa": [15000.0, 13000.0, 12000.0], "log10_chance_per_collision": {"rev-vdW-DF2": [0.0, 0.0, 0.0], "r²SCAN+rVV10": [0.0, 0.0, 0.0], "optB88-vdW": [0.0, 0.0, 0.0], "RPBE": [0.0, 0.0, 0.0], "range": [0.0, 0.0, 0.0], "range_without_RPBE": [0.0, 0.0, 0.0]}}}, "in_rev-vdW-DF2": {"apart": {"HCHO*": "C to 1 Rh; O to 1 Rh", "HCO*": "C to 3 Rh; O to 2 Rh", "H*": "H to 2 Rh"}, "along_the_path": {"before": {"eV_against_the_top_on_the_structures_mesh": -0.19, "parting_C1–H3_Å": 1.11, "bonded": "C to 1 Rh; O to 1 Rh"}, "top": {"eV_against_the_top_on_the_structures_mesh": 0.0, "parting_C1–H3_Å": 1.52, "bonded": "C to 1 Rh; H to 1 Rh; O to 1 Rh"}, "after": {"eV_against_the_top_on_the_structures_mesh": -0.57, "parting_C1–H3_Å": 2.69, "bonded": "C to 1 Rh; H to 3 Rh; O to 1 Rh"}}, "at_the_top": {"bonds_to_the_slab_Å": {"C1–Rh(s)": [1.97], "H3–Rh(s)": [1.65], "O4–Rh(s)": [2.1]}, "own_bonds_Å": {"C1–H2": 1.11, "C1–O4": 1.26}, "bader_charge_e": -0.26, "bader_charges_e": {"C1": 0.71, "H2": 0.09, "H3": -0.02, "O4": -1.03}, "work_function_eV": {"clean": 5.15, "with_it": 5.0}, "d_band_centre_of_the_bonded_atoms_when_clean_eV": -1.6, "largest_move_of_a_slab_atom_Å": 0.1, "wavenumbers_cm-1": "631i 72 189 236 345 507 644 887 1225 1399 1767 2902", "structure_Å": "C1 0.00 0.00 1.77; H2 0.83 0.10 2.50; H3 -0.23 -1.49 1.61; O4 -1.02 0.72 1.95; Rh(s) 0.20 -1.01 0.09; Rh(s) -1.91 0.74 0.05"}}, "notes": ["No barrier was sought between the gas and its adsorbed state."], "run_times": ["a search for a fragment's poses with the learned potential PET-MAD (76 atoms): 202 s on 16 vCPUs (Intel Xeon).", "a search for a step's saddles with the learned potential PET-MAD (76 atoms): 480 s on 16 vCPUs (Intel Xeon).", "rev-vdW-DF2 search for a saddle and its ends in our DFT code, with the learned potential PET-MAD choosing the steps (76 atoms): 935 s on 16 vCPUs (AMD EPYC).", "rev-vdW-DF2 relaxation of a slab in our DFT code (72 atoms): 34 s on 16 vCPUs (AMD EPYC).", "rev-vdW-DF2 single point on a slab in our DFT code, with a search for lower electronic states, 3 runs (72 to 76 atoms): 25 to 1,331 s each on 16 vCPUs (AMD EPYC, Intel Xeon).", "r²SCAN+rVV10 single point on a slab in our DFT code, with a search for lower electronic states, 2 runs (72 to 76 atoms): 122 to 365 s each on 16 vCPUs (AMD EPYC, Intel Xeon).", "optB88-vdW single point on a slab in our DFT code, with a search for lower electronic states, 2 runs (72 to 76 atoms): 38 to 56 s each on 16 vCPUs (AMD EPYC).", "RPBE single point on a slab in our DFT code, with a search for lower electronic states, 2 runs (72 to 76 atoms): 29 to 46 s each on 16 vCPUs (AMD EPYC).", "searches for saddles and their ends with a learned potential, and not DFT (76 atoms): 32 s on one shared H100.", "rev-vdW-DF2 force constants of an adsorbate by finite differences in our DFT code (76 atoms): 425 s on 16 vCPUs (AMD EPYC)."]}